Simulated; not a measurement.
{"formula": "K4SnO4", "space_group": "P-1", "property": "point defect", "of": {"defect": "Cl on O's site", "site": ["O", "2i", 0.1324, 0.66, 0.585]}, "method": {"name": "r²SCAN supercell at one k-point, searched from several starting structures in PBEsol, relaxed in VASP, given its energies by single points in our DFT code, corrected for its size, and set against HSE06's band edges", "program": "VASP 6.6.1 for the supercells' structures, with our DFT code for their energies, our DFT code for the band edges and the permittivity, and pydefect 0.10.1 for the correction", "known_error": "Twenty donors' levels were 0.15 eV from measured ones on average, but the seven deeper than 0.1 eV were 0.4 off and the worst 1.4; formation energies were 0.5 eV off for Schottky and Frenkel pairs, nearly all in halides, and a like calculation of neutral oxygen vacancies was 0.8 eV off. All those tests but the oxygen vacancies' had VASP's energies for the supercells, and not our DFT code's. The cells weren't relaxed again in our DFT code, which would usually change the energies only slightly. A capture's relaxation and emission peak are more sensitive to that."}, "notes": ["The remaining notes are on the crystal's structure and ground state.", "The gap in r²SCAN is typically 20 to 30% too narrow, by our tests."], "caution": "Some of these results are doubtful; see the notes after them.", "values": {"host_band_gap_eV": 4.01, "stable_charges": [1, 0, -1], "transition_levels": [{"charges": "+1/0", "above_valence_band_eV": 3.04, "below_conduction_band_eV": 0.96}, {"charges": "0/-1", "above_valence_band_eV": 3.33, "below_conduction_band_eV": 0.67}], "formation_energy_with_fermi_level_at_valence_band_top_eV": {"+1": -0.89, "0": 2.15, "-1": 5.48}, "formation_energy_with_fermi_level_in_mid_gap_eV": 1.11, "growth_for_these_energies": {"favours_the_defect": "most", "chemical_potentials_from_elements_at_0_K_eV": {"Cl": -3.73, "O": -2.9}, "in_equilibrium_with": ["solid KCl from the Materials Project", "solid K₂SnO₂ (structure by analogy)"]}, "unpaired_electrons": {"+1": 0, "0": 1, "-1": 0}, "capture_of_a_carrier": {"charge_before": 0, "captures": "hole", "zero_phonon_line_eV": 3.04, "relaxation_energy_eV": 1.71, "mean_phonon_energy_meV": 34, "huang_rhys_factor": 50.4, "classical_barrier_to_nonradiative_capture_eV": 0.26, "emission_peak_if_radiative_eV": 1.34, "emission_width_at_300_K_eV": 0.75}}, "structure": {"cell": {"a": 6.502, "b": 6.516, "c": 9.736, "alpha": 71.77, "beta": 79.76, "gamma": 67.15}, "sites": [["K", "2i", 0.2224, 0.4604, 0.1157], ["K", "2i", 0.2417, 0.2622, 0.5258], ["K", "2i", 0.2573, 0.9129, 0.3314], ["K", "2i", 0.2746, 0.0112, 0.9409], ["Sn", "2i", 0.2785, 0.6549, 0.7467], ["O", "2i", 0.0327, 0.7964, 0.8787], ["O", "2i", 0.1324, 0.66, 0.585], ["O", "2i", 0.4641, 0.3419, 0.8544], ["O", "2i", 0.4679, 0.8468, 0.6921]], "relaxed_in": "r²SCAN", "starting_structure": "a measured one from the Crystallography Open Database"}, "ground_state": {"method": "r²SCAN", "program": "our DFT code", "energy_above_hull_meV_per_atom": 0, "magnetic_order": "none"}, "notes_on_the_results": {"notes": ["Charges from +1 to −1 were calculated, in a supercell of 54 atoms whose images lie 10.7 Å apart. There, at one mean-value k-point, away from Γ, VASP relaxed 13 defect structures with PBEsol, and then, with r²SCAN, the best at each charge that the defect held. A relaxation stops, often at its first step in the second functional, once it is predicted to gain under 4 meV more in the first or 8 meV in the second, and that gain is counted. One that runs out of steps may have up to 50 meV left. The size correction (after Kumagai and Oba) uses a static permittivity of 6.7 to 8.1 by axis. Of three sites it is on the one that is lowest at a charge of +1, by 0.02 and 0.11 eV in PBEsol. Its other charges were started only there, and on another site its levels may differ. Of the four sites that O has, only three were calculated.", "Aligned by the mean electrostatic potential, HSE06's valence-band top lies 0.77 eV below r²SCAN's, and its conduction-band bottom 0.29 eV above r²SCAN's, whose gap is 2.96 eV with the supercell's settings. These values leave out spin–orbit coupling, which hardly changes the ground state's gap. Unless it is said below, a deep level stays put while those edges move, so its depth changes by that edge's shift.", "The formation energies and levels are from single points in our DFT code with r²SCAN, at the same k-point, on the structures that VASP relaxed: the perfect cell's and the defect's at charges of +1, 0 and −1. The elements' energies are our DFT code's too, as the chemical potentials are. The structures, the spins, the orbitals that decide which states count and the relaxation that follows a capture are VASP's. So are r²SCAN's own gap and band edges above, and the energy by which the perfect crystal traps a carrier, which therefore compares only roughly with the energies here.", "At a charge of +1, it has 1 Sn at 2.51 Å and 5 K at 2.92 to 3.42 Å, where O had 1 Sn at 1.96 Å and 5 K at 2.63 to 3.47 Å. At a charge of 0, with one unpaired electron and 73% of the atoms' spin on one Sn and two O, it has 5 K at 2.79 to 3.25 Å and 1 Sn at 2.92 Å, where O had 1 Sn at 1.96 Å and 4 K at 2.63 to 3.17 Å, and lies 0.8 Å off the site, and one K atom has moved 1.0 Å away from the defect's site. At a charge of −1, it has 4 K at 2.72 to 2.99 Å, where O had 1 Sn at 1.96 Å and 4 K at 2.63 to 3.17 Å (of which 1 Sn is now 3.34 Å away), and lies 1.4 Å off the site, and one K atom has moved 1.2 Å away from the defect's site.", "At a charge of 0 the defect can capture a hole from the valence-band top, which frees 3.04 eV. The atoms then move, by 7.4 amu^½ Å in mass-weighted distance, and give 1.71 eV to phonons, so the emission peaks at 1.34 eV. Of that relaxation, 0.38 eV is the correction for the cell's size, mostly for the ions' polarisation beyond it. The motion and its forces are only those within the cell. By the forces that set off that motion, the phonons' mean energy is 34 meV, and so the Huang–Rhys factor is 50. That makes the band 0.57 eV wide at half its height in the cold, and 0.75 eV at 300 K. The two states' parabolas cross 0.26 eV up, which is the classical barrier to capture without light. Any error in HSE06's gap passes into these energies. Stiff modes rule the phonons' mean energy, so the Huang–Rhys factor is a lower bound. The hole is taken from its band's edge, though by this method it first traps itself in this crystal, by 0.78 eV, which would lower the zero-phonon line by as much. In our tests in GaN, this method's emission peaks were 0.15 to 0.9 eV too low.", "Cl₂ and O₂ are taken as no richer than at 1000 K and 1 bar, and all else is at 0 K. With the Fermi level less than 0.89 eV above the valence-band top its energy is below zero, so it would form until it had pushed the Fermi level back. The supercell's shape and volume were held, and the strain around this Cl reaches its images, so the formation energies may be too high or too low.", "Only the nearest neighbours are listed, so longer bonds may be left out. HSE06 often makes so wide a gap too narrow, by a few tenths of an eV or, in the widest, by over 2 eV, so levels may lie further from one edge or both than is given, and one just inside the true gap may be missed. The edges' error also passes into the formation energies of charged states, and of those with a shallow or localised carrier."]}, "run_times": {"this_property": ["Our DFT code, r²SCAN single point, 5 runs: from 11 s (18 atoms, 32 k-points) to 58 s (54 atoms, 1 k-point, spin-polarised) on 4 vCPUs, summing to 2.8 min.", "Our DFT code, HSE06 single point with band energies (18 atoms, 32 k-points, bands at 1 k-point): 6.8 min on 16 vCPUs (AMD EPYC).", "Our DFT code, r²SCAN single point with band energies (18 atoms, 60 k-points, bands at 4 k-points): 9 s on 16 vCPUs (AMD EPYC).", "Our DFT code, r²SCAN DFPT Γ-point phonons, permittivity and Born charges with their ground state (18 atoms, 32 k-points, further k-points of its own for the field's response): 52 s on 16 vCPUs (AMD EPYC).", "pydefect, finite-size charge corrections, 14 runs: 2 to 3 s each on 4 vCPUs (Intel Xeon), summing to 29 s.", "Its runs, timed or not, include those on the perfect crystal, and any on an element, but not those behind its hull of competing phases."]}}